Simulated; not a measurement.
{"formula": "Hf6CrRu5", "space_group": "Immm", "property": "electric field gradients and quadrupole couplings", "method": {"name": "r²SCAN", "program": "dft", "known_error": "In our tests on 74 crystals, none a known magnet or with a U, 83 quadrupole couplings lay typically 10% from the measured ones, but small ones can be far off, and in four salts with nearly degenerate d orbitals Fe's Mössbauer splittings were mostly 1.6 to 3 times too large."}, "notes": ["The gradients are for atoms at rest. Vzz is the tensor's principal value of largest size. A coupling is the size of eQVzz/h, for the isotope's tabulated quadrupole moment Q (Stone, IAEA, INDC(NDS)-0833, 2021). A site's number counts its element's sites in the structure's order.", "Spin–orbit coupling is left out, which can move the gradients at and beside Hf. In our tests it moved some heavy elements' by next to nothing, and Bi's in Bi₂Se₃ by over half.", "The gradients are those of the magnetic state, whose order, uneven filling of the orbitals or slight distortion can give a site a gradient or an asymmetry that the structure's symmetry forbids. Where it makes a site's atoms differ, the largest is given. An NQR line leaves out the hyperfine field of that order, which would split it.", "The remaining notes are on the crystal's structure and ground state.", "r²SCAN puts the magnetic metals Cr, Fe and Co too low in energy beside many of their compounds, so one that has been made can seem unstable, most of all where that element is among its competing phases.", "r²SCAN can give a metal moments that are too large, or that the real one lacks, and can choose the wrong order."], "caution": "Some of these results are doubtful; see the notes after them.", "values": {"sites": {"Hf1": {"Vzz_1e21_V_per_m2": 6.39, "asymmetry": 0.99, "isotope": "177Hf", "quadrupole_coupling_size_MHz": 521, "highest_NQR_line_MHz": 100.0}, "Hf2": {"Vzz_1e21_V_per_m2": 3.73, "asymmetry": 0.31, "isotope": "177Hf", "quadrupole_coupling_size_MHz": 304, "highest_NQR_line_MHz": 64.5}, "Cr": {"Vzz_1e21_V_per_m2": 2.69, "asymmetry": 0.12, "Vzz_axis": "along a", "isotope": "53Cr", "quadrupole_coupling_size_MHz": 9.75, "highest_NQR_line_MHz": 4.89}, "Ru1": {"Vzz_1e21_V_per_m2": -2.38, "asymmetry": 0.23, "isotope": "101Ru", "quadrupole_coupling_size_MHz": 26.5, "highest_NQR_line_MHz": 7.87}, "Ru2": {"Vzz_1e21_V_per_m2": 1.4, "asymmetry": 0.16, "isotope": "101Ru", "quadrupole_coupling_size_MHz": 15.6, "highest_NQR_line_MHz": 4.64}, "Ru3": {"Vzz_1e21_V_per_m2": -0.4, "asymmetry": 0.79, "isotope": "101Ru", "quadrupole_coupling_size_MHz": 4.47, "highest_NQR_line_MHz": 1.22}}}, "structure": {"cell": {"a": 4.57, "b": 6.483, "c": 13.696}, "sites": [["Hf", "4g", 0, 0.2524, 0], ["Hf", "8l", 0, 0.2482, 0.3327], ["Cr", "2b", 0, 0.5, 0.5], ["Ru", "2c", 0.5, 0.5, 0], ["Ru", "4i", 0, 0, 0.1646], ["Ru", "4j", 0.5, 0, 0.3328]], "relaxed_in": "r²SCAN", "starting_structure": "a calculated one from the Alexandria database"}, "ground_state": {"method": "r²SCAN", "program": "dft", "energy_above_hull_meV_per_atom": 39, "magnetic_order": "ferromagnetic"}, "notes_on_the_results": {"notes": ["By Löwdin's projections, Cr's d orbitals hold 5.13 electrons, and dxy + dx²−y² − (dxz + dyz)/2 − dz² is +0.23, with z along the axis of Vzz. These counts move charge from anions to cations, so they compare only between sites with like neighbours, and to about 0.03 electron. A positive imbalance makes Vzz more positive, but uneven p orbitals, which aren't counted, often outweigh it.", "At Hf1, Hf2, Ru1, Ru2 and Ru3, a coarser mesh of k-points may change the gradient by up to a quarter, or by 0.04 × 10²¹ V/m² where it is small.", "Where the asymmetry is near 1, Vzz's sign and axis say little."]}, "run_times": {"this_property": ["r²SCAN single point with electric field gradients, 2 runs (12 atoms, spin-polarised): 59 s (960 k-points) and 99 s (480 k-points) on 16 vCPUs.", "r²SCAN single point (12 atoms, 576 k-points, spin-polarised): 3.4 min on 16 vCPUs (Intel Xeon).", "Together these used 97 vCPU-minutes."]}}